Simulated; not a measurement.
{"formula": "Ca3Ag2Sn", "space_group": "P-3m1", "property": "optical response and colour of a metal", "method": {"name": "r²SCAN", "program": "dft", "known_error": "In our tests on 21 metals, its reflectance near 633 nm missed the measured one by 4 percentage points in the median, but by 19 to 28 in copper, TiN and AuAl₂, and in an earlier test by 38 in VN."}, "notes": ["The spectrum is that of independent particles, without local fields or spin–orbit coupling. The free electrons' damping isn't calculated, but taken as 0.1 eV. The transitions between bands are smeared by 0.1 eV, and their lifetimes, which would smooth peaks and dips, are left out.", "A reflectance is a flat surface's at normal incidence, and the colour is that of its mirror reflection in daylight. They and ε are means over polarisations. The film is free-standing and has that mean ε, and the sunlight is AM1.5G. The sphere is far smaller than the wavelength, and a value for a range is a mean over photon energy. The dip is the lowest clear local minimum from 390 to 750 nm, and its place is only rough.", "r²SCAN puts the filled d bands of Ag too high, so any transitions from them begin too low, in a true metal by some tenths of an eV.", "The lowest plasmon is taken as the first energy at which ε₁ rises through zero with an ε₂ under 2, or under 5 if that zero is sharp. The strongest peak of energy loss can lie far higher. Over 8 eV ε₁ often grazes zero, so the plasmon can be many eV wide, and another zero could have counted. Its energy hasn't been tested against measurement."], "values": {"unscreened_plasma_energy_of_free_electrons_eV": 3.16, "polarisation_of_plasmon_and_onset": "none, as they are those of the mean ε", "lowest_plasmon_eV": 10.9, "interband_onset_eV": null, "reflectance_percent": {"450 nm": 47, "550 nm": 48, "633 nm": 56, "650 nm": 58}, "permittivity_at_633_nm": {"ε1": -5.4, "ε2": 9.9}, "dip_in_reflectance": {"wavelength_nm": 510, "reflectance_percent": 42}, "interband_ε2": {"0.5 eV": 51, "0.75 eV": 48, "1 eV": 53, "1.25 eV": 29, "1.5 eV": 16, "2 eV": 9.5, "3 eV": 9.3, "5 eV": 4.5}, "plasmonic_quality_−ε1/ε2_at_633_nm": 0.54, "colour_CIELAB": {"L*": 75, "a*": 8, "b*": 3, "C*": 8}, "sunlight_absorbed_by_an_opaque_piece_percent": 39, "daylight_through_a_10_nm_film_percent": 43, "width_of_hyperbolic_range_eV": 0.0, "absorption_of_a_small_sphere_in_water_um2_per_um3": {"400 to 700 nm": 27, "700 to 1350 nm": 5.7}, "mean_interband_ε2_from_800_to_2500_nm": 39}, "structure": {"cell": {"a": 5.269, "c": 12.967}, "sites": [["Ca", "2c", 0, 0, 0.247], ["Ca", "2d", "1/3", "2/3", 0.0802], ["Ca", "2d", "1/3", "2/3", 0.5813], ["Ag", "1a", 0, 0, 0], ["Ag", "1b", 0, 0, 0.5], ["Ag", "2d", "1/3", "2/3", 0.8335], ["Sn", "2d", "1/3", "2/3", 0.3282]], "relaxed_in": "r²SCAN", "starting_structure": "a calculated one from the Alexandria database"}, "ground_state": {"method": "r²SCAN", "program": "dft", "energy_above_hull_meV_per_atom": 38, "magnetic_order": "none"}, "notes_on_the_results": {"notes": ["The free electrons' plasma energy is 3.16 eV (3.2 across c and 3.1 along c). The mean ε₁ first rises through zero at 0.57 eV, but with an ε₂ of 55 that is too damped to count as a plasmon. The lowest zero that is sharp, or has little loss, is the plasmon at 10.90 eV.", "Up to 8 eV, the mean ε₂ of the transitions between bands has a local peak of 4.7 at 5.2 eV. It is already over 1 at 0.3 eV, the lowest energy that is looked at, so no onset is given. A clear window, in which it stays under 1 just above the plasmon, is looked for only where the plasmon lies under 5 eV.", "At 633 nm, depending on the polarisation, it reflects 58% across c and 54% along c, a contrast of 4 points.", "Between 0.5 and 5 eV, a small sphere of it in water absorbs with its most prominent peak at 3.92 eV, where its cross-section for each volume is 89 μm² per μm³ and ε is −2.1 + 4.1i. The sphere's plasmon needs ε₁ near −3.5 and a small ε₂.", "From 4.66 eV to 5.13 eV, ε₁ is negative for one polarisation and positive for another, and that is the widest of several such stretches. But to count as hyperbolic it has to be larger in size than ε₂ in both, and no such range is 0.05 eV wide. Within that stretch it comes nearest at 5.06 eV, where ε is −0.38 + 4.5i across c and 0.39 + 4.8i along c."]}, "run_times": {"this_property": ["r²SCAN single point with independent-particle optics (12 atoms, 243 k-points, 199 bands, k·p interpolation between the k-points): 2.3 min on 4 vCPUs (AMD EPYC)."]}}